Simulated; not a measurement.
{"formula": "GeSbTe3", "space_group": "R-3", "property": "electronic permittivity and Born charges", "method": {"name": "HSE06 perturbation theory, with the ions held, on the structure from r²SCAN+rVV10", "program": "dft", "known_error": "In our tests of HSE06 on 19 crystals without moments, the electronic permittivity was typically 2% from the measured one, and at worst 35% too low."}, "notes": ["The structure's stability wasn't tested in HSE06.", "The remaining notes are on the crystal's structure and ground state.", "The ground state's two gaps alone don't show whether spin–orbit coupling has inverted the bands.", "Without spin–orbit coupling, a narrow gap in r²SCAN+rVV10 of a compound of Sb, Te, Hg or Tl can be too wide as well as too narrow.", "With spin–orbit coupling a gap in r²SCAN+rVV10 is usually too narrow, unless the bands are inverted, so it needn't be nearer the real one than the gap without."], "caution": "Some of these results are doubtful; see the notes after them.", "values": {"electronic_permittivity": null, "refractive_index": null, "principal_refractive_indices": null, "birefringence": null, "reflectance_below_the_gap": null, "electronic_polarisability_Å3_per_formula_unit": null, "electronic_permittivity_tensor": null, "born_charges_e": null}, "structure": {"cell": {"a": 7.269, "c": 21.449}, "sites": [["Ge", "6c", 0, 0, 0.056], ["Sb", "6c", 0, 0, 0.3337], ["Te", "18f", 0.0024, 0.3421, 0.9079]], "relaxed_in": "r²SCAN+rVV10", "starting_structure": "a guess, made by putting other elements into another crystal's structure, and relaxing or resizing it with learned potentials"}, "ground_state": {"method": "r²SCAN+rVV10", "program": "dft", "energy_above_hull_meV_per_atom": 0, "magnetic_order": "none"}, "notes_on_the_results": {"notes": ["The numbers that follow are only as calculated, and are too unsure to count as results. The response to a field didn't converge with the k-points of our usual mesh, and no finer one was run.", "Electronic permittivity ε∞, with the ions held: 17.08 in the plane of a and b and 9.75 along c, with a mean of 14.64. Well below the gap and above the vibrations, the mean gives a refractive index of 3.826, and the birefringence is 1.011, with the lower index for a field along c.", "Born charges in e, as means over directions: Ge +1.95 (principal values −0.21, +3.03 and +3.03), Sb +5.79 (principal values +2.63, +7.38 and +7.38), Te −2.58 (principal values −3.70, −3.67 and −0.37).", "Where the gap without exact exchange is narrow or closed, as it is here, HSE06's electronic permittivity can be far off.", "Spin–orbit coupling may invert the bands, and these values, which leave it out, could then be far off.", "The remaining notes are on the crystal's structure and ground state.", "An estimate puts this formula's other structure higher. It rests on a stored DFT result in the DFT code's r²SCAN+D4, shifted by a fit to the scale of the DFT code's r²SCAN+rVV10. Only the shift depends on a structure that a learned potential relaxed."]}, "run_times": {"this_property": ["HSE06 single point (10 atoms, 25 k-points): 49 s on 16 vCPUs (AMD EPYC).", "HSE06 DFPT permittivity and Born charges with their ground state (10 atoms, 25 k-points): 15 min on 16 vCPUs (AMD EPYC).", "Together these used 4.3 vCPU-hours."]}}